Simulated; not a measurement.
{"formula": "ScInS3", "space_group": "Cmc2_1", "property": "point defect", "of": {"defect": "Sc vacancy"}, "method": {"name": "r²SCAN+rVV10 supercell at one k-point, searched from several starting structures in PBEsol, corrected for its size, and set against HSE06's band edges", "program": "VASP 6.6.1, with our DFT code for the band edges and the permittivity, and pydefect 0.10.1 for the correction", "known_error": "This sort of defect wasn't checked systematically, but donors' levels deeper than 0.1 eV were 0.4 eV from measured ones on average, and anion vacancies' 0.6 eV, and localised holes were up to 0.8 eV too deep; formation energies were 0.5 eV off for Schottky and Frenkel pairs, nearly all in halides, and a like calculation of neutral oxygen vacancies was 0.8 eV off."}, "notes": ["Charges from +3 to −3 were calculated, in a supercell of 50 atoms whose images lie 10.0 Å apart. There, at one mean-value k-point, away from Γ, VASP relaxed 52 defect structures with PBEsol, and then, with r²SCAN+rVV10, the best at each charge that the defect held. A relaxation stops, often at its first step in the second functional, once it is predicted to gain under 4 meV more in the first or 8 meV in the second, and that gain is counted. One that runs out of steps may have up to 50 meV left. The size correction (after Kumagai and Oba) uses a static permittivity of 7.9 to 15.0 by axis.", "The remaining notes are on the crystal's structure and ground state.", "The gap in r²SCAN+rVV10 is typically 20 to 30% too narrow, by our tests."], "caution": "Some of these results are doubtful; see the notes after them.", "structure": {"cell": {"a": 3.87, "b": 19.009, "c": 6.332}, "sites": [["Sc", "4a", 0, 0.1698, 0], ["In", "4a", 0, 0.3897, 0.0615], ["S", "4a", 0, 0.0602, 0.7466], ["S", "4a", 0, 0.2738, 0.2669], ["S", "4a", 0, 0.3924, 0.682]], "relaxed_in": "r²SCAN+rVV10", "starting_structure": "a calculated one from the Alexandria database"}, "values": {"host_band_gap_eV": 2.67, "stable_charges": [3, 1, -1, -2, -3], "further_charges_may_be_stable": true, "transition_levels": [{"charges": "+3/+1", "above_valence_band_eV": 0.01, "below_conduction_band_eV": 2.67}, {"charges": "+1/-1", "above_valence_band_eV": 0.75, "below_conduction_band_eV": 1.92}, {"charges": "-1/-2", "above_valence_band_eV": 1.19, "below_conduction_band_eV": 1.48}, {"charges": "-2/-3", "above_valence_band_eV": 1.27, "below_conduction_band_eV": 1.4, "kind": "hole localised at the defect"}], "formation_energy_with_fermi_level_at_valence_band_top_eV": {"+3": 1.91, "+1": 1.92, "0": 2.83, "-1": 3.42, "-2": 4.61, "-3": 5.88}, "formation_energy_with_fermi_level_in_mid_gap_eV": 1.88, "growth_for_these_energies": {"favours_the_defect": "most", "chemical_potentials_from_elements_at_0_K_eV": {"Sc": -5.54}, "in_equilibrium_with": ["the phases into which the crystal would decompose, in its place", "elemental S", "solid Sc₂S₃ from the Materials Project"]}, "opposite_growth": {"chemical_potentials_from_elements_at_0_K_eV": {"Sc": -3.98}, "in_equilibrium_with": ["the phases into which the crystal would decompose, in its place", "solid In₂S₃ from the Materials Project", "solid Sc₂S₃ from the Materials Project", "solid InS from the Materials Project"], "adds_to_formation_energy_eV": 1.55}, "unpaired_electrons": {"+3": 0, "+1": 0, "-1": 0, "-2": 1, "-3": 0}, "capture_of_a_carrier": {"charge_before": -2, "captures": "electron", "zero_phonon_line_eV": 1.4, "relaxation_energy_eV": 0.41, "mean_phonon_energy_meV": 31, "huang_rhys_factor": 13.4, "classical_barrier_to_nonradiative_capture_eV": 0.59, "emission_peak_if_radiative_eV": 0.99, "emission_width_at_300_K_eV": 0.36}}, "ground_state": {"method": "r²SCAN+rVV10", "program": "our DFT code", "energy_above_hull_meV_per_atom": 52, "magnetic_order": "none"}, "notes_on_the_results": {"notes": ["Aligned by the mean electrostatic potential, HSE06's valence-band top lies 0.35 eV below r²SCAN+rVV10's, and its conduction-band bottom 0.33 eV above r²SCAN+rVV10's, whose gap is 2.00 eV with the supercell's settings. Unless it is said below, a deep level stays put while those edges move, so its depth changes by that edge's shift.", "The level (+3/+1) is where those two charges cross, but the charge +2 may be stable between them, since its electron might trap itself in so polar a crystal, and no distortion that would trap it was calculated. The charge of +1 may not be stable at all, since the state at a charge of +2 may lie lower. The level (+1/−1) takes more than one electron at once (negative U), and there the charge 0 lies 0.16 eV higher. At the level (−2/−3) the hole is localised on a single S (one with 2 In neighbours). Its energy is taken from the orbital that it empties, in the distorted cell with that orbital filled, since r²SCAN would spread it out, and moves with the valence-band top from r²SCAN to HSE06.", "At a charge of −3, its 6 nearest S (at first 2.54 to 2.66 Å away) move by up to 0.3 Å outwards. At a charge of −1, one In atom nearby moves 1.5 Å towards the site, and then has 6 S at 2.48 to 2.86 Å, and two S have formed a bond of 2.09 Å. At a charge of +1, one S atom nearby moves 2.3 Å, into the empty site, and then has 2 S at 2.09 to 2.12 Å. At a charge of +3, one S atom nearby moves 2.2 Å towards the site, and then has 2 S at 2.04 Å, while one other S atom moves 1.6 Å, and 4 atoms have between them formed 3 S–S bonds of 2.03 to 2.09 Å. At a charge of −2 the defect has the localised hole. 70% of its orbital is on one S. The S's 2 bonds to In, of 2.39 Å, lengthen by 0.11 Å. The S moves 0.19 Å relative to those neighbours.", "These energies put the crystal 52 meV per atom above its competing phases of other formulas, so it is taken as level with them, which narrows the chemical potentials' range or fixes them.", "At a charge of −2 the defect can capture an electron from the conduction-band bottom, which frees 1.40 eV. The atoms then move, by 2.8 amu^½ Å in mass-weighted distance, and give 0.41 eV to phonons, so the emission peaks at 0.99 eV. Of that relaxation, 0.17 eV is the correction for the cell's size, mostly for the ions' polarisation beyond it. The motion and its forces are only those within the cell. By the forces that set off that motion, the phonons' mean energy is 31 meV, and so the Huang–Rhys factor is 13. That makes the band 0.27 eV wide at half its height in the cold, and 0.36 eV at 300 K. The two states' parabolas cross 0.59 eV up, which is the classical barrier to capture without light. Any error in HSE06's gap passes into these energies. Stiff modes rule the phonons' mean energy, so the Huang–Rhys factor is a lower bound. In our tests in GaN, this method's emission peaks were 0.15 to 0.9 eV too low.", "At a charge of +3, +1 and −2 at least one starting structure didn't settle, or rearranged the whole cell, and is left out. At a charge of −1 or above, the vacancy's holes can bond the anions around it in many ways. So further starting structures brought those anions together, or moved one towards the empty site. The most promising new structures, if any, were also relaxed in r²SCAN+rVV10, and count where it finds them clearly lower. A still lower one isn't ruled out.", "These further numbers aren't settled. A state at a charge of +2 isn't counted, since this method can't put a further, loosely held hole on the same footing as the trapped first one. If it is counted, then by r²SCAN+rVV10's own states, at +3, +2, +1, 0, −1, −2 and −3, without the trapped one, the metastable (+3/+2) lies 0.15 eV above the valence-band top.", "With the Fermi level at the valence-band top, In on Sc's site and a distant vacancy of In together cost 1.1 eV less, so there this vacancy may turn into such a pair.", "With the Fermi level less than 0.71 eV below the conduction-band bottom its energy is below zero, so it would form until it had pushed the Fermi level back. No growth is in equilibrium with so unstable a crystal. Its own atoms' chemical potentials are on average 0.05 eV higher than those that are used, and one element's may be many times that, which would shift the formation energies, but not the levels.", "The size correction reaches 1.8 eV, so the energy at a charge of −3 is less sure. The level (+3/+1) lies inside r²SCAN's own valence band, and would leave the gap if it moved with that edge to HSE06's. The level (+3/+1) lies so near the valence-band top that the charge +3 may not be stable. The charge −2 is stable by only 0.04 eV, which is within this method's error, so it may not be stable at all. Only the nearest neighbours are listed, so longer bonds may be left out. HSE06 often makes so wide a gap too narrow, by a few tenths of an eV or, in the widest, by over 2 eV, so levels may lie further from one edge or both than is given, and one just inside the true gap may be missed. The edges' error also passes into the formation energies of charged states, and of those with a shallow or localised carrier."]}, "run_times": {"this_property": ["Our DFT code, r²SCAN single point, 2 runs (10 atoms): 6 s (36 k-points) and 12 s (200 k-points) on 4 vCPUs (AMD EPYC).", "Our DFT code, r²SCAN single point with band energies, 2 runs (10 atoms, 36 k-points): 6 s (bands at 14 k-points) and 23 s (bands at 62 k-points) on 4 vCPUs (AMD EPYC).", "Our DFT code, HSE06 single point with band energies (10 atoms, 36 k-points, bands at 1 k-point): 43 s on 16 vCPUs (AMD EPYC).", "Our DFT code, r²SCAN single point with band energies (10 atoms, 135 k-points, bands at 4 k-points): 14 s on 4 vCPUs (AMD EPYC).", "Our DFT code, r²SCAN DFPT Γ-point phonons, permittivity and Born charges with their ground state (10 atoms, 60 k-points, further k-points of its own for the field's response): 54 s on 16 vCPUs (AMD EPYC).", "pydefect, finite-size charge corrections, 66 runs: 2 to 7 s each on 4 vCPUs (AMD EPYC), summing to 3.1 min.", "Its runs, timed or not, include those on the perfect crystal, and any on an element, but not those behind its hull of competing phases."]}}